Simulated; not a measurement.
{"property": "adsorption energy", "adsorbate": "SiMe2(NMe2)2", "adsorbate_name": "bis(dimethylamino)dimethylsilane", "adsorbate_formula": "C6H18N2Si", "surface": "bare monoclinic HfO₂(001)", "series": ["Adsorption of SiMe2(NMe2)2 on monoclinic HfO₂(001), changing how the surface is ended"], "definition": "The energy of the slab with one adsorbate, less those of the relaxed clean slab and the free adsorbate, so that a negative one means binding. It has no zero-point, thermal or spin–orbit term.", "method": "Plane-wave PAW DFT in our DFT code, with a dipole correction and Gaussian smearing of 0.01 eV, extrapolated to none. r²SCAN+rVV10 relaxed the slabs at a cutoff of 570 eV with the Γ point. rev-vdW-DF2, RPBE-D3, HSE06-D3 and ωB97M-V are self-consistent single points on those structures, at 510 eV (570 for ωB97M-V). D3 is the dftd3 library's, with zero damping for RPBE and Becke–Johnson damping for HSE06. VASP 6.6.1 repeated the main single points at 600 eV, from two starts of the spins and with a free moment. The free adsorbate is in a box, at Γ, relaxed from a conformer that the learned potential OrbMol chose. Our DFT code's cutoffs are the middle of a smooth edge, and its single points have its search for lower electronic states. The slab's runs have no spin, and that with the adsorbate was tested for a magnetic state.", "slab": "The slab was cut from the bulk crystal, with 4 trilayers, of which the lowest is held. Its back is bare and relaxed. Its cell has 64 O and 32 Hf, and one adsorbate on one side, which is 0.95 per nm².", "search": "The learned potential PET-MAD with D3 and another learned potential proposed poses from 240 starts and 48 further moves. DFT took a few steps in 10 trials, and went on to relax 4. The search was for the whole molecule, and didn't look for its reactions, whose products may lie much lower. Starts were put in contact, so a barrier may lie between the gas and a structure here.", "known_errors": "Against 25 measured energies of small molecules on bare MgO, TiO₂ and ZnO, r²SCAN+rVV10 passed our check. It missed them by 0.12 eV on average (20% of their mean), always binding too strongly, and changes between like cases by 0.08 eV (23%). The other methods' errors in the energies were 9% in rev-vdW-DF2, 17% in RPBE-D3, 24% in HSE06-D3 and 19% in ωB97M-V. None of those adsorbates had Si, so this case counts as unchecked. In 76 adsorptions of molecules on silicon and, less often, its oxide and nitride, mostly weak ones, the mean differences from our values corrected to CCSD(T) were 8% (0.05 eV) for r²SCAN+rVV10, 10% for rev-vdW-DF2, 12% for ωB97M-V, 15% for RPBE-D3 and 17% for HSE06-D3. In 70 random cases, two searches that were at least as thorough as this one differed by over 0.05 eV in five (by up to 1.2 eV, or about 50%), and in a sixth only one of them found a minimum with the molecule whole. So a lower structure is missed in a few per cent or more. In 25 cases, 1.3 to 2 times the area moved the energy by 0.02 eV on average (1%), and 0.19 at most. In 27 cases on nine crystalline faces, a slab half as thick again moved it by 0.01 eV on average (1%) and 0.08 at most, but on rutile TiO₂(110) the thickness moved it by up to 0.3 eV (12%).", "notes": ["The energies here count from a higher, metastable form."], "adsorption_energy_eV": {"r²SCAN+rVV10": -2.08, "rev-vdW-DF2": -1.63, "RPBE-D3": -1.62, "HSE06-D3": -2.2, "ωB97M-V": -2.15, "r²SCAN+rVV10 in VASP": -2.13}, "agreement": "The 5 functionals agree on the sign. They span 0.58 eV, or 28% of r²SCAN+rVV10's value.", "in_r²SCAN+rVV10": {"geometry": {"about": "A bond here is a distance within 0.4 Å of the sum of two covalent radii, or 0.3 Å with H.", "binding": "1 of its N is bonded to 1 Hf of the surface. Within the slab 1 Hf–O bond opened and 1 Hf–O bond formed.", "bonds_to_the_surface": {"adsorbate N (which had bonds to 2 C and 1 Si) to surface Hf (which had bonds to 5 O)": {"ang": [2.32], "bond_index_ICOBI": [0.4]}}, "height_of_its_lowest_N_over_the_outermost_O_ang": 1.51, "its_most_changed_bonds_free_and_adsorbed_ang": {"Si–N": [[1.724, 1.839], [1.724, 1.706]], "C–N": [[1.445, 1.497], [1.448, 1.486], [1.448, 1.455], [1.445, 1.449]], "Si–C": [[1.871, 1.856], [1.871, 1.869]]}, "angles_free_and_adsorbed_deg": {"at its bonded N": [[112.5, 120.1, 124.5], [108.9, 109.1, 110.1]]}, "largest_move_in_the_slab_but_for_H_ang": {"O": 1.9}, "shortest_distance_to_its_periodic_images_ang": 3.67}, "parts_of_the_energy_eV": {"straining_the_slab": 0.52, "straining_the_adsorbate": 0.49, "between_its_periodic_images_without_the_slab": -0.01, "joining_the_two_in_those_shapes": -3.08}, "rVV10's_term_within_the_whole_eV": -0.71, "bader_charges_e": {"net_on_the_adsorbate's_atoms": 0.09, "at_its_closest_bonds_before_and_after": {"adsorbate N (which had bonds to 2 C and 1 Si)": [-1.53, -1.48], "surface Hf (which had bonds to 5 O)": [2.65, 2.62]}}, "dipole_of_the_free_adsorbate_debye": 0.06, "shift_of_the_vacuum_level_on_adsorption_eV": -1.15, "other_relaxed_structures": [{"binding": "1 of its N is bonded to 1 Hf of the surface. Within the slab 1 Hf–O bond opened and 1 Hf–O bond formed.", "closest_bonds": ["adsorbate N (which had bonds to 2 C and 1 Si) to surface Hf (which had bonds to 5 O), 2.35 Å"], "energy_from_the_same_zero_eV": -2.0}, {"binding": "2 of its N are each bonded to 1 Hf of the surface; its Si is bonded to 1 O of the surface.", "closest_bonds": ["adsorbate N (which had bonds to 2 C and 1 Si) to surface Hf (which had bonds to 5 O), 2.25 Å", "adsorbate N (which had bonds to 2 C and 1 Si) to surface Hf (which had bonds to 6 O), 2.35 Å"], "energy_from_the_same_zero_eV": -1.94}], "structure": {"about": "In Å, from the slab's nearest atom, with z along the outward normal.", "cell_ang": [[10.179, 0.0, 0.0], [0.0, 10.368, 0.0], [0.0, 0.0, 31.0]], "adsorbate": ["Si -4.44 1.24 2.85", "C -3.72 0.31 4.30", "H -2.67 0.56 4.48", "H -4.28 0.60 5.20", "H -3.78 -0.78 4.21", "C -4.42 3.06 3.21", "H -5.17 3.26 3.98", "H -4.66 3.66 2.34", "H -3.46 3.37 3.61", "C -6.48 -0.67 2.86", "N -6.02 0.68 2.54", "C -7.13 1.60 2.35", "H -7.15 -1.03 2.08", "H -5.64 -1.36 2.92", "H -7.02 -0.70 3.82", "H -7.90 1.11 1.73", "H -6.81 2.51 1.86", "H -7.63 1.86 3.30", "C -2.07 1.75 1.62", "N -3.28 0.89 1.46", "C -2.88 -0.54 1.48", "H -2.33 2.80 1.46", "H -1.28 1.43 0.93", "H -1.65 1.66 2.63", "H -3.75 -1.18 1.60", "H -2.15 -0.74 2.27", "H -2.41 -0.81 0.53"], "nearest_atoms_of_the_slab": ["O 0.00 0.00 0.00", "Hf -3.76 1.55 -0.71", "O -4.71 -2.69 0.06", "O -4.91 2.84 0.13", "O 0.45 2.80 0.05", "O -7.00 0.02 -0.35", "O -2.11 -2.46 -1.43", "Hf -8.73 1.19 -0.77", "Hf -0.27 -1.53 -1.17", "O -2.28 2.57 -1.48", "O -4.16 -0.17 -1.72", "O -1.98 5.22 -0.20", "Hf -0.77 3.87 -1.05", "O -7.00 5.22 -0.10", "Hf -5.79 -1.34 -1.09", "Hf -5.97 3.94 -1.14", "O -1.40 -0.48 -2.79", "Hf -3.41 -3.85 -0.88", "O -7.39 2.62 -1.60", "O 0.60 -2.93 0.01"]}}, "orbital_levels_from_the_vacuum_eV": {"about": "A thin slab's edges differ from a thick crystal's, and may be those of either face. An empty level within 1.2 eV of the vacuum is left out.", "r²SCAN+rVV10": {"clean_slab_over_the_whole_zone": {"highest_filled": -7.39, "lowest_empty": -3.16}, "free_adsorbate": {"highest_filled": -4.92}, "with_the_adsorbate_on_the_mesh": {"highest_filled": -5.23, "lowest_empty": -2.0, "shares_of_those_on_the_adsorbate": [0.96, 0.0]}}, "HSE06": {"clean_slab_over_the_whole_zone": {"highest_filled": -8.09, "lowest_empty": -2.76}, "free_adsorbate": {"highest_filled": -5.62}, "with_the_adsorbate_on_the_mesh": {"highest_filled": -5.89, "lowest_empty": -1.64, "shares_of_those_on_the_adsorbate": [0.97, 0.0]}}}, "runs_below": "They are those on the slab with its adsorbate, and any that ran out of memory. The references' had like inputs, and are left out with their warnings. The first steps were stopped after six on purpose, which our DFT code can call a failure.", "run_times": ["relaxations with a learned potential, and not DFT (123 atoms): 46 s on one shared H100.", "search for poses with the learned potential PET-MAD-S 1.6.0 and D3 (123 atoms): 1,764 s on 16 vCPUs (AMD EPYC).", "r²SCAN+rVV10 first steps from several poses in our DFT code, 3 runs (123 atoms): 185 to 1,597 s each on 8 vCPUs (AMD EPYC, Intel Xeon).", "r²SCAN+rVV10 relaxation in our DFT code, 4 runs (123 atoms): 69 to 380 s each on 8 vCPUs (AMD EPYC, Intel Xeon).", "r²SCAN+rVV10 single point in our DFT code, 3 runs (123 atoms): 235 to 710 s each on 8 vCPUs (AMD EPYC, Intel Xeon).", "rev-vdW-DF2 and RPBE single points in our DFT code (123 atoms): 50 s on 8 vCPUs (AMD EPYC).", "HSE06 single point in our DFT code (123 atoms): 735 s on 8 vCPUs (AMD EPYC).", "run in our DFT code that needed more memory: 1,589 s on 8 vCPUs (Intel Xeon).", "ωB97M-V single point in our DFT code (123 atoms): 920 s on 16 vCPUs (AMD EPYC)."]}